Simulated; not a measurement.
{"formula": "PbMnI4", "space_group": "C2/m", "property": "magnetocrystalline anisotropy and orbital moments", "method": {"name": "r²SCAN with spin–orbit coupling, in the projected form, by second variation", "program": "dft", "known_error": "On insulators with first-row d³ or high-spin d⁵ ions in our tests, it missed the measured anisotropy by up to 0.35 meV per magnetic atom. On eight of those in the DFT code, second variation missed by up to 0.13 meV, which was half of that crystal's measured value, and gave the wrong sign for one with a tiny anisotropy. r²SCAN has no unique form for spins that can tilt. On 60 random magnets with small cells, in the DFT code but with older PAW data and coarser k-meshes, the spin–orbit part in its multicollinear form, which we trust less, differed from the projected form's by a median of 21%, and had the other sign for 6. In the projected form, second variation came within 10% of self-consistent runs for 56 of the 58 of those that had both."}, "notes": ["These values belong to the calculated collinear order, which may well not be the real one, and another order would have others.", "With so heavy an element, second variation can be a third off a self-consistent result.", "The anisotropy is for 0 K, and includes the dipolar energy. We haven't tested the orbital moments against measurements.", "An element's sites are numbered as they come in the structure.", "The remaining notes are on the crystal's structure and ground state.", "In our tests on five chlorides and bromides, the gap in r²SCAN with a U was up to 1.5 eV too narrow.", "With spin–orbit coupling a gap in r²SCAN+U+rVV10 is usually too narrow, so it needn't be nearer the real one than the gap without.", "r²SCAN+U+rVV10 can choose the wrong magnetic order, or give one to a crystal that really has none."], "caution": "Some of these results are doubtful; see the notes after them.", "values": {"anisotropy_constant_MJ_per_m3": 0.0077, "anisotropy_energy_meV_per_magnetic_atom": 0.011, "easy_axis": "[0.86 0 1]", "hard_axis": "[−0.07 0 1]", "direction_is_clear_of_the_known_error": false, "orbital_moments_μB": {"spins along [0.86 0 1]": {"Mn": 0.027}, "spins along b": {"Mn": 0.028}}}, "structure": {"cell": {"a": 15.674, "b": 4.316, "c": 7.731, "beta": 118}, "sites": [["Pb", "2a", 0, 0, 0], ["Mn", "2d", 0, 0.5, 0.5], ["I", "4i", 0.1228, 0, 0.7645], ["I", "4i", 0.3712, 0, 0.6772]], "relaxed_in": "r²SCAN+U+rVV10 (U = 1.7 eV on Mn)", "starting_structure": "a calculated one from the Alexandria database"}, "ground_state": {"method": "r²SCAN+U+rVV10", "program": "dft", "energy_above_hull_meV_per_atom": 21, "magnetic_order": "antiferromagnetic"}, "notes_on_the_results": {"notes": ["In the calculated order, spins are parallel out to 4.32 Å, and opposed in all of the Mn–Mn pairs at 7.73 Å and in all at 8.13 Å. The real crystal's pattern can be another.", "Spin–orbit coupling is added to the collinear state by second variation. In r²SCAN the spin moments within atomic spheres are Mn ±4.59, I1 ±0.05 μB. This calculation leaves out the U, so its moments and gap differ from the ground state's. Without spin–orbit coupling, and on a rough k-mesh, the gap is about 2.5 eV.", "The easiest direction comes out as [0.86 0 1]. Spins along b cost 0.0111 meV per magnetic atom more, and along [−0.07 0 1], the hardest, 0.1555. The barrier between the first two is K = 0.0077 MJ/m³, to within about 0.0001 from the k-points and their smearing. K is less than semilocal functionals usually miss by in an insulator, so which direction is easier isn't settled.", "In meV per magnetic atom, the energy along b less that along [0.86 0 1] is made of +0.057 from spin–orbit coupling in second variation and −0.046 from the dipolar fields between the atoms (without a sample's shape). Half the change in each element's spin–orbit energy is Pb +0.009, Mn +0.025, I +0.027. That splits what two elements cause together equally between them, and would add up to the first part if second order were exact.", "Orbital moments are means over a site's atoms, projected on orthogonalised (Löwdin) atomic orbitals, in second variation, and positive where parallel to the atom's spin.", "The dipolar part is summed over the spin density of the run without spin–orbit coupling. It leaves out each atom's field on itself, taking an atom to be all the points that lie nearest to it.", "In its projected form, r²SCAN sees the spin density only along the direction that is being tested, so a tilt of the spins away from that direction has no exchange field.", "The finest k-mesh has 288 points, with a smearing of 0.05 eV. The directions are compared by their free energies at that smearing. The PAW data and the cutoff, of 528 eV, are the defaults of the DFT code."]}, "run_times": {"this_property": ["r²SCAN single point (12 atoms, 36 k-points, spin-polarised): 52 s on 4 vCPUs (Intel Xeon).", "NumPy and SciPy, dipolar sum over the spin density: 17 s on 4 vCPUs (Intel Xeon).", "r²SCAN single point with force-theorem magnetic anisotropy, continued from the converged state, 2 runs (12 atoms, 36 k-points, spin-polarised): 2.6 min and 9.7 min (288-point k-mesh for the non-self-consistent bands) on 4 vCPUs (Intel Xeon).", "Together these used 54 vCPU-minutes."]}}